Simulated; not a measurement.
{"material": "amorphous As₁₇Te₆₄Se₁₉", "nominal_atomic_percent": {"As": 17.0, "Se": 19.0, "Te": 64.0}, "how_its_cells_were_made": "A learned potential (a NEP) cooled 6 melts of about 100 atoms (starting temperature 1200 K) at 0.7 K/ps, under 0.3 GPa, and another, PET-MAD, annealed them. VASP, in r²SCAN+rVV10 without spin, then relaxed each glass's atoms and volume at 0 K. The melts were cooled under a load, which was chosen to bring six trial glasses near their measured densities. So fast a quench leaves more disorder than a real glass has, and the composition may really crystallise or unmix.", "cell": "Number 4 of 6. One cell's values scatter about the glass's.", "atoms_in_the_cell": {"As": 18, "Se": 19, "Te": 65}, "structure": {"method": "A learned potential's quench, last relaxed in r²SCAN+rVV10 by our DFT code.", "cubic_cell_side_angstrom": 15.079, "positions_angstrom": {"As": [[1.48, 4.47, 9.64], [9.09, 14.5, 12.09], [9.14, 3.54, 14.23], [12.79, 4.28, 0.08], [8.83, 7.42, 6.68], [14.3, 11.79, 10.55], [10.05, 9.48, 9.11], [3.26, 12.83, 12.86], [10.83, 9.79, 12.55], [7.34, 11.32, 4.61], [13.26, 5.86, 8.61], [0.8, 4.38, 13.78], [1.59, 9.92, 6.63], [11.25, 5.01, 7.32], [14.01, 8.16, 11.94], [10.34, 9.66, 2.62], [2.25, 2.09, 9.91], [15.06, 13.19, 7.25]], "Se": [[9.25, 10.17, 14.31], [8.36, 3.11, 1.36], [11.24, 8.23, 7.53], [13.27, 9.53, 10.11], [1.08, 12.01, 9.04], [4.27, 11.03, 14.06], [10.78, 5.35, 14.3], [13.87, 14.44, 14.14], [13.86, 3.12, 13.33], [12.47, 8.58, 13.79], [1.88, 11.73, 4.24], [1.53, 5.63, 11.73], [14.29, 3.73, 9.22], [1.19, 9.11, 0.44], [14.49, 6.04, 14.95], [4.81, 2.34, 1.12], [4.12, 11.99, 10.79], [0.98, 1.2, 0.63], [7.87, 9.12, 8.14]], "Te": [[2.91, 7.28, 14.81], [5.55, 5.66, 13.66], [9.88, 6.04, 3.53], [7.9, 0.88, 4.57], [4.55, 9.82, 7.44], [12.82, 14.89, 4.76], [4.15, 13.96, 1.61], [0.93, 14.18, 2.17], [13.51, 3.67, 5.4], [2.36, 3.11, 1.72], [0.38, 0.6, 4.41], [7.67, 12.79, 10.63], [8.73, 1.69, 10.78], [7.73, 8.01, 14.38], [3.46, 0.33, 7.28], [8.91, 5.46, 8.56], [9.53, 13.8, 4.99], [7.84, 7.34, 2.16], [6.95, 9.03, 11.59], [13.63, 11.91, 14.24], [1.64, 1.26, 12.3], [11.15, 14.24, 8.53], [4.41, 3.5, 4.88], [7.25, 11.09, 2.0], [3.15, 9.57, 10.42], [10.9, 1.46, 14.25], [4.27, 12.64, 4.49], [4.72, 2.89, 10.4], [3.56, 6.24, 2.2], [9.56, 10.02, 5.11], [0.59, 10.93, 12.61], [2.86, 11.06, 1.11], [14.36, 0.3, 8.46], [6.65, 3.94, 6.57], [2.09, 8.5, 4.43], [6.95, 13.76, 1.5], [6.21, 4.68, 1.68], [11.37, 2.62, 10.66], [5.39, 14.77, 13.11], [10.31, 0.18, 1.49], [12.09, 11.64, 2.65], [3.88, 6.83, 7.58], [6.24, 6.65, 5.7], [11.32, 13.43, 11.16], [4.88, 2.67, 13.38], [5.13, 6.98, 11.19], [2.32, 2.93, 6.61], [1.45, 5.99, 5.6], [11.18, 2.45, 7.84], [12.33, 6.17, 11.08], [13.96, 9.59, 6.01], [14.34, 10.13, 3.22], [5.78, 0.15, 10.39], [14.81, 5.17, 3.5], [14.33, 14.95, 11.43], [12.09, 7.71, 3.13], [5.38, 9.46, 4.69], [11.85, 1.94, 3.2], [9.74, 2.89, 4.95], [1.32, 7.96, 8.5], [9.66, 7.68, 11.2], [4.98, 12.69, 7.34], [4.14, 0.38, 4.52], [8.53, 13.27, 7.85], [12.67, 11.91, 7.17]]}}, "density": {"method": "The volume that VASP's r²SCAN+rVV10 gave after the learned potential's quench.", "known_error": "It was about 4% under the measured density in 32 chalcogenide glasses and films.", "g_per_cm3": 5.4}, "thermal_conductivity": {"method": "Calculated by the harmonic theory of Allen and Feldman, in r²SCAN+rVV10 without spin, by our plane-wave PAW DFT code. That relaxed the cell's atoms again at its volume, to 0.003 eV/Å, and found its force constants by perturbation theory, at 300 eV and Γ. They were interpolated to 4×4×4 wavevectors. The long-ranged forces of the Born charges are left out in this cell, where the filled and empty levels at that k-point, which may be a defect's, lie within 0.5 eV, and the levels there are smeared by 0.05 eV. A mode's diffusivity sums its couplings to the others by the heat flux, and we gave that sum's delta function a Gaussian's standard deviation of 0.28 meV, which is four spacings of the lower half of the modes. The modes have Bose–Einstein statistics, and the structure is frozen at every temperature. Anharmonicity, the long free paths of sound waves, any electrons' heat and a film's interfaces are left out.", "known_error": "It usually reads low, and it failed its check on changes. For about 35 chalcogenide glasses and films at room temperature, it gave a median of about 0.75 of the measured value, and 0.6 to 1.15 for eight in ten. Most bulk selenides read about 0.7, as did Ge₂Sb₂Te₅, the best-measured film, while one laboratory's films and two Te-rich glasses mostly read high. It followed the changes among bulk Ge–Ga–Se glasses, but among like tellurides it did worse than assuming none. Other temperatures are unchecked, and many such glasses soften or crystallise below 600 K.", "at_300_k_w_per_m_k": 0.137, "along_x_y_and_z_at_300_k_w_per_m_k": [0.136, 0.146, 0.127], "by_temperature_w_per_m_k": {"100 K": 0.129, "150 K": 0.134, "200 K": 0.135, "250 K": 0.136, "300 K": 0.137, "400 K": 0.137, "500 K": 0.137, "600 K": 0.137}}, "run_times": ["r²SCAN+rVV10 relaxation, perturbation theory and Allen–Feldman sums in our DFT code (102 atoms): 3,115 s on 16 vCPUs (AMD EPYC)."]}